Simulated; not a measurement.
{"formula": "SrAg2SiTe4", "space_group": "I222", "property": "band gap", "method": {"name": "HSE06, without phonons or spin–orbit coupling, but for the values that name the coupling", "program": "dft", "known_error": "In our tests HSE06 closed several narrow gaps, of up to 0.3 eV, and an optical one of 0.75 eV. A zero can also be false where the real crystal has a lower symmetry."}, "notes": ["The calculation keeps the crystal's symmetry, so it could miss a gap that needs orbitals or charges to order, or atoms to pair.", "The change that spin–orbit coupling makes to the gap is from HSE06 made self-consistent with it.", "A gap that the coupling opens usually lies between inverted bands.", "The remaining notes are on the crystal's structure and ground state.", "r²SCAN+rVV10 puts Cu's and Ag's filled d levels too high, so such a compound's gap is typically 0.6 to 1.1 eV too narrow, and can close."], "structure": {"cell": {"a": 7.524, "b": 7.61, "c": 8.406}, "sites": [["Ag", "4i", 0, 0, 0.3227], ["Sr", "2b", 0.5, 0, 0], ["Si", "2d", 0, 0.5, 0], ["Te", "8k", 0.194, 0.3038, 0.8326]], "relaxed_in": "r²SCAN+rVV10", "starting_structure": "a calculated one, made by putting other elements into a structure from the Materials Project or the Crystallography Open Database and relaxing it with the learned potential PET-OMat"}, "values": {"band_gap_eV": 0.0, "band_gap_with_spin_orbit_eV": 0.14}, "ground_state": {"method": "r²SCAN+rVV10", "program": "dft", "energy_above_hull_meV_per_atom": 21, "band_gap_eV": 0.0, "band_gap_with_spin_orbit_eV": 0.0, "magnetic_order": "none"}, "notes_on_the_results": {"notes": ["The bands touch, cross or nearly do, so any gap is under 0.05 eV.", "The band edges aren't followed once the gap has closed, so how far the bands overlap or have crossed is unknown."]}, "run_times": {"this_property": ["HSE06 single point with band energies (8 atoms, 4×4×4 k-mesh, bands at 4 k-points): 24 s on 16 vCPUs (AMD EPYC).", "HSE06 single point (8 atoms, 4×4×4 k-mesh): 23 s on 16 vCPUs (AMD EPYC).", "HSE06+SOC single point with band energies, 7 runs (8 atoms, 4×4×4 k-mesh): from 2.7 min (bands at 4 k-points) to 4.3 min (bands at 15 k-points) on 32 vCPUs (AMD EPYC), summing to 22 min.", "Together these used 12 vCPU-hours."]}}